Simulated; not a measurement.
{"material": "amorphous SiO₂/largely crystalline HfO₂ with an oxide layer of 75% Rb and 25% Y", "family": "dipole layers between amorphous silica and largely crystalline hafnia", "design": {"dopant": "Rb", "codopant": "Y", "share": 25}, "added_cations_1e14_per_cm2": {"Rb": 5.44, "Y": 1.81}, "method": "Learned potentials made this structure. NEP89 quenched the two films, and PET-MAD relaxed them, and then, with every mass set to 25 u, melted the middle of the stack at 5000 K, held it at 3200 K for 4.5 ps, cooled it to 1400 K in 9 ps and then to 100 K, and relaxed it. r²SCAN at 500 eV (PAW, Γ point, dipole correction) then relaxed it for up to 12 steps, towards 0.12 eV/Å. Atoms tagged 0 stayed where the potentials put them, and those tagged 2 moved as one body. The undoped stacks' and crystalline oxides' values were calculated beforehand in the DFT code, with the same PAW files. A threshold shift is the vacuum step of a blank, which is the same stack with a layer of HfO₂, less this stack's.", "check_against_measurements": "This method missed its check: for six elements, differences between mean shifts were 0.32 V off, where 0.25 was allowed and predicting no change gives 0.44. That supports a large change's direction, and not its size. The other quantities are unchecked. No measured shift was compared for Rb. Measured with Y alone, in other stacks: −0.14 V for 0.1 nm of its oxide, and −0.22 V for 0.7 nm (Zheng et al., IEEE Transactions on Electron Devices, 2022).", "limits": "There is no silicon channel, gate metal or fixed charge, and the layer was put at the interface by hand. The potentials have no explicit long-range electrostatics. PET-MAD's energies favour large dipoles more than r²SCAN's do, so it probably exaggerates differences between layers. The slab's free faces can set its gap. The melt's height is fixed by an assumed volume for each oxide, which the added thickness mostly repeats.", "note": "This is one small glass. Its step scatters from glass to glass by 0.6 to 1.2 V, depending on the layer, so only the mean of many is a prediction. A state's shares are as the DFT code divides it among the atoms, and another division would give other shares.", "zero_of_the_shifts": "The blank only adds HfO₂ to HfO₂, which should shift nothing, yet its vacuum step lies 0.26 ± 0.05 V from that of the stack with no layer, for an unknown cause. So the zero of these shifts is unsure by about that much, and those from the blank were mostly more negative than the measured ones.", "threshold_shift_of_all_cells_V": {"mean": -1.668, "standard_error": 0.107, "cells": 122, "mean_from_the_stack_with_no_layer": -1.406}, "r2SCAN": {"vacuum_step_hafnia_less_silica_eV": -1.614, "slab_gap_eV": 3.099, "highest_filled_state_shares": {"O": 0.94, "Si": 0.05, "Hf": 0.0, "Rb": 0.01, "Y": 0.0}, "lowest_empty_state_shares": {"O": 0.39, "Si": 0.0, "Hf": 0.61, "Rb": 0.0, "Y": 0.0}, "threshold_shift_V": -0.03, "largest_force_left_eV_per_angstrom": 0.334, "dopants": {"Rb": {"effective_coordination_number": 6.27, "oxygen_bond_angstrom": 3.001, "share_of_its_oxygens_on_Si": 0.75, "share_of_its_oxygens_on_Hf": 0.34}, "Y": {"effective_coordination_number": 5.23, "oxygen_bond_angstrom": 2.265, "share_of_its_oxygens_on_Si": 0.44, "share_of_its_oxygens_on_Hf": 0.56}}, "Si_O_Si_bridges": 44, "oxygens_on_one_Si": 9, "O_O_bonds": 0}, "structure_from_the_learned_potentials": {"cell_angstrom": [10.5, 10.5, 29.0], "elements": "O O O O O O Si Si Si O O O Si O Si Si Si Si O O O O O Si O O O Si O O Si O O O Si O O O Si O O Si O O O O O Si Si O Si O O O O O Si O O Si O Si O Si Si Si O O Si O O O O Hf Hf O Hf Hf O O Hf O O O Hf O O O O O O O Hf O Hf O O O O O Hf Hf O O O Hf Hf Hf O Hf O Hf O O O Hf O Hf O O O O O Hf O O O O O Hf O O Hf O Hf O O O Hf O O Hf Hf O Rb Rb O O Rb O O Rb O O Rb Y Y Rb", "tags": "11001100000011010001100001110101101101101100000100001011100001010101011112222112122221212122212121222122211211112112121221211112221211111111221211111111111111", "positions_angstrom": [[5.826, 5.223, 16.322], [4.503, 5.916, 13.826], [2.245, 6.961, 5.886], [9.739, 0.756, 5.099], [1.306, 3.825, 10.902], [6.606, 10.476, 10.503], [4.377, 3.445, 6.667], [8.325, 4.834, 6.447], [2.793, 5.748, 6.814], [3.972, 4.904, 6.035], [1.731, 2.239, 8.737], [9.006, 8.667, 5.427], [3.756, 9.49, 11.284], [3.677, 8.128, 12.549], [6.05, 4.673, 8.675], [6.298, 0.439, 12.105], [5.438, 9.182, 6.503], [8.047, 7.608, 6.224], [8.058, 1.578, 6.87], [2.24, 9.955, 11.585], [4.045, 8.249, 10.12], [2.16, 9.079, 7.636], [0.265, 2.458, 6.676], [9.608, 6.411, 8.458], [4.755, 3.789, 8.227], [7.105, 3.987, 9.688], [2.251, 5.798, 13.343], [0.67, 10.161, 11.204], [3.973, 8.956, 5.828], [8.462, 4.011, 11.825], [6.451, 1.424, 6.747], [0.478, 1.238, 10.866], [8.496, 4.879, 16.175], [10.213, 9.863, 7.306], [8.64, 4.162, 10.224], [9.656, 3.098, 9.577], [1.187, 9.284, 5.229], [5.575, 6.084, 9.324], [7.018, 4.336, 15.62], [9.506, 5.06, 7.56], [9.162, 5.777, 9.921], [3.179, 5.183, 14.626], [5.422, 9.258, 8.146], [1.712, 4.614, 7.286], [3.032, 2.526, 6.553], [6.487, 8.022, 6.097], [5.645, 2.652, 6.035], [4.096, 6.732, 9.606], [9.346, 2.083, 6.01], [3.34, 6.514, 8.126], [2.411, 8.58, 6.1], [6.914, 4.845, 7.294], [4.765, 10.388, 12.311], [8.411, 7.38, 7.833], [0.466, 9.344, 9.773], [7.151, 10.237, 13.264], [0.708, 2.644, 10.07], [0.404, 7.352, 8.229], [8.251, 6.157, 5.51], [1.647, 2.975, 7.308], [6.047, 0.08, 5.944], [3.572, 6.532, 12.588], [5.942, 1.275, 8.28], [7.659, 3.169, 12.992], [10.173, 9.781, 5.685], [5.495, 0.02, 9.226], [8.738, 3.546, 5.526], [4.09, 0.156, 9.981], [0.667, 8.96, 8.25], [8.605, 2.287, 13.92], [10.263, 9.473, 12.289], [7.012, 4.352, 13.945], [3.835, 9.279, 18.179], [2.118, 4.403, 22.369], [9.115, 4.396, 22.375], [0.366, 0.261, 22.077], [0.371, 6.986, 23.47], [7.383, 7.916, 19.749], [5.601, 9.351, 20.19], [7.369, 5.512, 22.09], [8.953, 0.084, 18.404], [7.369, 0.262, 22.084], [5.62, 5.842, 23.901], [0.35, 2.983, 21.886], [3.867, 1.733, 23.47], [9.174, 6.877, 19.778], [2.116, 0.593, 23.887], [6.522, 2.792, 15.937], [5.614, 3.031, 23.854], [2.178, 9.383, 20.239], [2.126, 8.286, 23.833], [3.885, 8.235, 21.881], [0.362, 1.734, 23.469], [2.05, 6.908, 19.69], [3.876, 6.988, 23.469], [0.436, 4.253, 18.087], [9.122, 8.283, 23.847], [9.035, 0.436, 16.496], [2.122, 5.846, 23.893], [2.109, 3.033, 23.836], [5.621, 9.648, 22.365], [0.359, 8.087, 19.644], [9.118, 0.588, 23.895], [3.87, 0.262, 22.075], [5.626, 8.284, 23.845], [7.578, 2.878, 19.798], [5.642, 10.386, 18.295], [5.62, 4.397, 22.378], [4.289, 1.376, 18.703], [3.699, 2.965, 19.77], [3.978, 6.587, 18.143], [5.661, 5.395, 18.371], [5.612, 0.588, 23.893], [9.447, 1.811, 19.361], [2.147, 4.253, 20.234], [7.365, 1.734, 23.477], [0.309, 6.806, 17.833], [9.117, 9.647, 22.368], [7.079, 1.18, 18.924], [9.124, 5.841, 23.899], [3.875, 2.984, 21.888], [0.419, 9.714, 18.295], [3.873, 5.51, 22.085], [2.289, 0.159, 18.41], [2.419, 1.051, 16.679], [5.579, 3.875, 20.12], [7.423, 4.139, 18.362], [9.108, 3.031, 23.853], [7.363, 2.981, 21.892], [2.119, 9.652, 22.361], [9.086, 9.392, 20.202], [0.367, 5.509, 22.084], [3.875, 7.938, 19.754], [3.757, 3.992, 18.033], [0.412, 3.137, 19.764], [9.169, 4.214, 20.241], [1.911, 1.76, 19.596], [5.646, 6.771, 20.002], [2.085, 5.686, 17.976], [7.313, 6.628, 18.102], [0.365, 8.234, 21.884], [7.373, 6.988, 23.476], [9.062, 5.52, 18.088], [7.375, 8.232, 21.887], [5.059, 7.995, 15.584], [0.733, 6.571, 11.395], [3.627, 5.94, 11.025], [3.343, 3.598, 14.789], [0.31, 3.171, 15.286], [2.523, 5.805, 15.984], [7.371, 9.232, 18.163], [3.752, 2.829, 11.408], [6.51, 2.108, 12.31], [5.547, 0.355, 16.364], [7.955, 8.125, 11.619], [4.237, 2.342, 16.389], [7.446, 0.898, 15.157], [0.63, 9.606, 14.927]]}, "structure_after_r2SCAN": {"cell_angstrom": [10.5, 10.5, 29.0], "elements": "O O O O O O Si Si Si O O O Si O Si Si Si Si O O O O O Si O O O Si O O Si O O O Si O O O Si O O Si O O O O O Si Si O Si O O O O O Si O O Si O Si O Si Si Si O O Si O O O O Hf Hf O Hf Hf O O Hf O O O Hf O O O O O O O Hf O Hf O O O O O Hf Hf O O O Hf Hf Hf O Hf O Hf O O O Hf O Hf O O O O O Hf O O O O O Hf O O Hf O Hf O O O Hf O O Hf Hf O Rb Rb O O Rb O O Rb O O Rb Y Y Rb", "tags": "11001100000011010001100001110101101101101100000100001011100001010101011112222112122221212122212121222122211211112112121221211112221211111111221211111111111111", "positions_angstrom": [[6.549, 4.904, 15.998], [4.732, 5.758, 13.354], [2.245, 6.961, 5.886], [9.739, 0.756, 5.099], [1.222, 3.654, 11.036], [6.619, 10.397, 10.401], [4.377, 3.445, 6.667], [8.325, 4.834, 6.447], [2.793, 5.748, 6.814], [3.972, 4.904, 6.035], [1.731, 2.239, 8.737], [9.006, 8.667, 5.427], [3.749, 9.426, 11.254], [3.435, 8.0, 12.5], [6.05, 4.673, 8.675], [6.373, 0.214, 12.022], [5.438, 9.182, 6.503], [8.047, 7.608, 6.224], [8.058, 1.578, 6.87], [2.276, 10.036, 11.563], [4.137, 8.219, 10.133], [2.16, 9.079, 7.636], [0.265, 2.458, 6.676], [9.608, 6.411, 8.458], [4.755, 3.789, 8.227], [7.135, 3.951, 9.621], [2.432, 5.453, 13.259], [0.693, 10.131, 11.2], [3.973, 8.956, 5.828], [8.633, 3.741, 11.577], [6.451, 1.424, 6.747], [0.37, 1.158, 10.776], [9.257, 4.506, 15.744], [10.213, 9.863, 7.306], [8.713, 4.092, 10.018], [9.727, 3.056, 9.332], [1.187, 9.284, 5.229], [5.595, 6.083, 9.32], [7.728, 3.986, 15.345], [9.506, 5.06, 7.56], [9.224, 5.731, 9.914], [3.646, 4.88, 14.302], [5.422, 9.258, 8.146], [1.712, 4.614, 7.286], [3.032, 2.526, 6.553], [6.487, 8.022, 6.097], [5.645, 2.652, 6.035], [4.093, 6.717, 9.565], [9.346, 2.083, 6.01], [3.34, 6.514, 8.126], [2.411, 8.58, 6.1], [6.914, 4.845, 7.294], [4.841, 10.183, 12.291], [8.411, 7.38, 7.833], [0.436, 9.299, 9.786], [7.314, 9.885, 12.992], [0.684, 2.572, 10.041], [0.404, 7.352, 8.229], [8.251, 6.157, 5.51], [1.647, 2.975, 7.308], [6.047, 0.08, 5.944], [3.513, 6.396, 12.396], [5.942, 1.275, 8.28], [7.935, 2.864, 12.75], [10.173, 9.781, 5.685], [5.474, 0.013, 9.199], [8.738, 3.546, 5.526], [4.091, 0.144, 9.985], [0.667, 8.96, 8.25], [9.043, 1.971, 13.449], [10.336, 9.502, 12.364], [7.518, 4.119, 13.71], [4.619, 8.858, 17.656], [2.906, 4.04, 21.854], [9.903, 4.034, 21.86], [1.154, -0.102, 21.562], [1.159, 6.623, 22.955], [8.174, 7.568, 19.261], [6.392, 8.994, 19.679], [8.157, 5.149, 21.575], [9.738, -0.303, 17.88], [8.157, -0.1, 21.569], [6.408, 5.48, 23.386], [1.138, 2.62, 21.371], [4.655, 1.37, 22.955], [9.949, 6.506, 19.376], [2.904, 0.23, 23.372], [7.244, 2.424, 15.592], [6.403, 2.668, 23.339], [2.978, 9.027, 19.734], [2.914, 7.923, 23.318], [4.673, 7.872, 21.367], [1.15, 1.372, 22.954], [2.817, 6.547, 19.3], [4.664, 6.625, 22.954], [1.195, 3.803, 17.601], [9.91, 7.92, 23.332], [9.852, 0.132, 16.003], [2.91, 5.483, 23.378], [2.898, 2.67, 23.321], [6.409, 9.285, 21.85], [1.13, 7.704, 19.161], [9.906, 0.225, 23.38], [4.658, -0.1, 21.56], [6.414, 7.922, 23.33], [8.36, 2.455, 19.287], [6.416, 9.987, 17.767], [6.409, 4.034, 21.863], [5.062, 0.945, 18.23], [4.474, 2.539, 19.262], [4.739, 6.13, 17.805], [6.446, 5.02, 18.012], [6.4, 0.225, 23.378], [10.21, 1.397, 18.895], [2.918, 3.882, 19.691], [8.153, 1.371, 22.962], [1.064, 6.371, 17.468], [9.905, 9.284, 21.853], [7.858, 0.782, 18.385], [9.912, 5.478, 23.384], [4.663, 2.621, 21.374], [1.206, 9.317, 17.789], [4.661, 5.147, 21.57], [3.083, -0.25, 17.912], [3.191, 0.658, 16.196], [6.35, 3.488, 19.632], [8.181, 3.714, 17.872], [9.896, 2.668, 23.338], [8.151, 2.618, 21.377], [2.907, 9.289, 21.847], [9.864, 9.027, 19.694], [1.155, 5.146, 21.569], [4.657, 7.565, 19.276], [4.487, 3.545, 17.549], [1.187, 2.697, 19.258], [9.953, 3.843, 19.703], [2.692, 1.353, 19.1], [6.449, 6.426, 19.584], [2.848, 5.226, 17.68], [8.118, 6.214, 17.709], [1.153, 7.871, 21.369], [8.161, 6.625, 22.961], [9.863, 5.105, 17.725], [8.163, 7.869, 21.372], [5.891, 7.637, 14.97], [-0.233, 5.553, 12.74], [3.514, 5.862, 10.846], [3.924, 3.309, 14.369], [0.94, 2.524, 14.808], [3.218, 5.483, 15.727], [8.163, 8.84, 17.617], [3.816, 2.81, 11.247], [6.648, 1.86, 12.293], [6.264, -0.018, 15.866], [8.367, 8.37, 10.897], [4.954, 1.991, 15.881], [8.161, 0.499, 14.733], [1.634, 9.173, 14.504]]}, "run_times": ["melt and quench of 2 cells with the learned potential PET-MAD, 64 runs (158 atoms): 3,027 to 5,849 s each on 4 vCPUs (AMD EPYC).", "r²SCAN relaxation, 123 runs (158 atoms): 144 to 1,060 s each on 16 vCPUs (AMD EPYC, Intel Xeon).", "HSE06 single point, 4 runs (158 atoms): 428 to 952 s each on 16 vCPUs (AMD EPYC, Intel Xeon)."]}